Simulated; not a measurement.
{"formula": "CaAg4F6", "space_group": "P1", "property": "orbital make-up of the electronic states", "method": {"name": "r²SCAN, with Löwdin's projections of the states", "program": "our DFT code", "known_error": "In our tests on 61 crystals, our DFT code and VASP agreed within 0.05 eV on a centre and 1 point on a share nine times in ten, but another choice of orbitals often changes a share by 10 to 60% of itself, and typically moves a centre by 0.1 eV, or by 0.3 for an early metal's d and 0.7 for a metal's p."}, "notes": ["Our DFT code projects the states on free atoms' orbitals, made orthogonal by Löwdin's method, and our own script averages over energy, so counts and shares are approximate.", "A shell's centre is the mean energy of the middle 80% of its filled states, over all its element's atoms, and its marks are the means around their 10% and 90% points. Its count includes its share of the bonds, so a formally empty shell has one too.", "What a shell has below the lowest energy that is counted, as in the 2s bands of N, O and F, is left out, so its count can be short.", "Energies are from the valence-band top, and states are counted down to −12 eV. A shell may have gaps between its marks, so its centre is a mean and needn't be a level. Weight in a distant band can pull a mark far out, and the centre too.", "The shares of the highest filled and the lowest empty state are means over any states that are degenerate with them. Those within 0.3 eV can differ, since a flatter band nearby can outweigh that state.", "The empty d shell of Ca is projected on for the shares, and not for the counts.", "The d shell of Ca is wide enough to take in part of the neighbours' states, so its weight in the filled states can be too high.", "The remaining notes are on the crystal's structure and ground state.", "r²SCAN puts Cu's and Ag's filled d levels too high, so such a compound's gap is typically 1 to 2 eV too narrow, and can close."], "caution": "Some of these results are doubtful; see the notes after them.", "values": {"filled_shells": {"Ag 4d": {"electrons_per_atom": 9.9, "centre_eV": -1.33, "lower_mark_eV": -3.5, "upper_mark_eV": -0.4}, "F 2p": {"electrons_per_atom": 5.7, "centre_eV": -3.5, "lower_mark_eV": -4.6, "upper_mark_eV": -1.1}}, "shares_within_0.3_eV_of_the_valence_band_top_percent": {"Ag 4d": 75, "F 2p": 24, "the rest": 1}, "shares_within_0.3_eV_of_the_conduction_band_bottom_percent": {"F 2p": 11, "Ag 4d": 9, "the rest": 80}, "shares_of_the_highest_filled_state_percent": {"Ag 4d": 71, "F 2p": 27, "the rest": 2}, "shares_of_the_lowest_empty_state_percent": {"Ag 4d": 10, "F 2p": 9, "the rest": 81}}, "structure": {"cell": {"a": 3.437, "b": 6.645, "c": 7.071, "alpha": 94.15, "beta": 100.74, "gamma": 92.84}, "sites": [["Ag", "1a", 0, 0, 0], ["Ag", "1a", -0.1061, 0.3175, 0.67], ["Ag", "1a", 0.5626, 0.6066, 0.9673], ["Ag", "1a", 0.6394, 0.2778, 0.2509], ["Ca", "1a", 0.3336, 0.808, 0.514], ["F", "1a", -0.1791, 0.0037, 0.4287], ["F", "1a", 0.0619, 0.3574, 1.0188], ["F", "1a", 0.4541, 0.0646, 0.7659], ["F", "1a", 0.2067, 0.7574, 0.1833], ["F", "1a", 0.2684, 0.4583, 0.4538], ["F", "1a", 0.9, 0.7034, 0.7103]], "relaxed_in": "r²SCAN", "starting_structure": "a calculated one from the Alexandria database"}, "ground_state": {"method": "r²SCAN", "program": "our DFT code", "energy_above_hull_meV_per_atom": 52, "magnetic_order": "none"}, "notes_on_the_results": {"notes": ["The rest of the states lies in shells that aren't named, such as most elements' outer s, or in no orbital, as between the atoms. At the conduction-band bottom it is so large that the named shells are a poor description. Most metals' empty p shells aren't projected on, so their neighbours' counts and shares take in part of that weight.", "The remaining notes are on the crystal's structure and ground state.", "The crystal's relaxation moved far from the starting structure."]}, "run_times": {"this_property": ["Our DFT code, r²SCAN single point with density of states, 2 runs (11 atoms, 128 k-points, 1,224-point k-mesh for the density of states): 61 to 88 s each on 16 vCPUs.", "Of these, the runs added for the analysis of the shells (methods run: r²SCAN) used 23 vCPU-minutes.", "Of these, the runs added for the analysis of the band edges (methods run: r²SCAN) used 16 vCPU-minutes.", "A calculation may also rest on runs that weren't added for it."]}}